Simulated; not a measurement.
{"formula": "SrBiO2(NO3)", "space_group": "Cm", "property": "infrared spectrum", "method": {"name": "r²SCAN, from the harmonic vibrations at Γ and the Born charges", "program": "dft", "known_error": "In our tests of r²SCAN on 200 measured infrared and Raman lines of 41 crystals, half of the frequencies were within 1.6% and nine in ten within 7%, soft ones worst, but no intensity was compared with a measurement."}, "notes": ["By symmetry, the optical modes are 24A′ + 21A″, seen in both Raman and infrared spectra.", "Only a few kinds of bond are examined in naming a mode's motion, so it may also stretch others.", "The lines are at their harmonic, transverse frequencies. Stability away from Γ wasn't calculated. Intensities are areas, averaged over directions and for a mole of the formula as it's written. A relative one has the largest as 100. Brackets give the direction of the field that is absorbed. Only the main shares of the kinetic energy are given.", "r²SCAN can greatly overstate the polar distortion of a salt of Pb or Bi, and the frequencies and the static permittivity may then be well off.", "The values leave out spin–orbit coupling."], "caution": "Some of these results are doubtful; see the notes after them.", "structure": {"cell": {"a": 5.688, "b": 14.468, "c": 5.83, "beta": 90.49}, "sites": [["Sr", "4b", 0, 0.1569, 0], ["Bi", "4b", -0.0013, 0.3187, 0.4971], ["N", "2a", 0.479, 0, 0.0293], ["N", "2a", 0.9817, 0, 0.5257], ["O", "2a", 0.0501, 0, 0.7326], ["O", "2a", 0.2827, 0, 0.1253], ["O", "4b", 0.0749, 0.4246, 0.9819], ["O", "4b", 0.2475, 0.2484, 0.7278], ["O", "4b", 0.2476, 0.2493, 0.2672], ["O", "4b", 0.4475, 0.4249, 0.4265]], "relaxed_in": "r²SCAN", "starting_structure": "a calculated one from the Alexandria database"}, "values": {"infrared_active_lines": 45, "strongest_line_cm-1": 312, "its_intensity_km_per_mol": 1274, "total_intensity_km_per_mol": 5023, "highest_polar_longitudinal_frequency_cm-1": 1490, "lines": [{"frequency_cm-1": 57, "symmetry": "A″ (∥ b)", "relative_intensity": 0, "raman_active": true, "kinetic_energy": "O 92%", "motion": "turns NO₃ groups"}, {"frequency_cm-1": 66, "symmetry": "A″ (∥ b)", "relative_intensity": 0, "raman_active": true, "kinetic_energy": "O 89%", "motion": "turns NO₃ groups"}, {"frequency_cm-1": 78, "symmetry": "A′ (⊥ b)", "relative_intensity": 3, "raman_active": true, "kinetic_energy": "O 54%, Bi 28%"}, {"frequency_cm-1": 84, "symmetry": "A″ (∥ b)", "relative_intensity": 0, "raman_active": true, "kinetic_energy": "Bi 76%, O 20%"}, {"frequency_cm-1": 86, "symmetry": "A′ (⊥ b)", "relative_intensity": 3, "raman_active": true, "kinetic_energy": "O 67%, N 18%", "motion": "shifts NO₃ groups"}, {"frequency_cm-1": 104, "symmetry": "A″ (∥ b)", "relative_intensity": 2, "raman_active": true, "kinetic_energy": "O 69%"}, {"frequency_cm-1": 106, "symmetry": "A′ (⊥ b)", "relative_intensity": 0, "raman_active": true, "kinetic_energy": "O 55%, Sr 27%"}, {"frequency_cm-1": 112, "symmetry": "A″ (∥ b)", "relative_intensity": 0, "raman_active": true, "kinetic_energy": "Bi 39%, Sr 30%, O 25%"}, {"frequency_cm-1": 121, "symmetry": "A″ (∥ b)", "relative_intensity": 0, "raman_active": true, "kinetic_energy": "Sr 56%, O 22%, Bi 21%"}, {"frequency_cm-1": 122, "symmetry": "A′ (⊥ b)", "relative_intensity": 3, "raman_active": true, "kinetic_energy": "O 51%, Sr 37%"}, {"frequency_cm-1": 126, "symmetry": "A″ (∥ b)", "relative_intensity": 0, "raman_active": true, "kinetic_energy": "Sr 81%"}, {"frequency_cm-1": 129, "symmetry": "A′ (⊥ b)", "relative_intensity": 1, "raman_active": true, "kinetic_energy": "O 91%", "motion": "turns NO₃ groups"}, {"frequency_cm-1": 131, "symmetry": "A″ (∥ b)", "relative_intensity": 0, "raman_active": true, "kinetic_energy": "O 71%, Sr 17%"}, {"frequency_cm-1": 138, "symmetry": "A′ (⊥ b)", "relative_intensity": 0, "raman_active": true, "kinetic_energy": "Bi 53%, Sr 36%"}, {"frequency_cm-1": 151, "symmetry": "A′ (⊥ b)", "relative_intensity": 0, "raman_active": true, "kinetic_energy": "O 73%, N 16%", "motion": "shifts NO₃ groups"}, {"frequency_cm-1": 156, "symmetry": "A″ (∥ b)", "relative_intensity": 5, "raman_active": true, "kinetic_energy": "O 59%, Sr 32%"}, {"frequency_cm-1": 167, "symmetry": "A′ (⊥ b)", "relative_intensity": 9, "raman_active": true, "kinetic_energy": "Sr 72%, Bi 21%"}, {"frequency_cm-1": 169, "symmetry": "A″ (∥ b)", "relative_intensity": 0, "raman_active": true, "kinetic_energy": "O 86%", "motion": "turns NO₃ groups"}, {"frequency_cm-1": 178, "symmetry": "A′ (⊥ b)", "relative_intensity": 0, "raman_active": true, "kinetic_energy": "Sr 61%, Bi 34%"}, {"frequency_cm-1": 186, "symmetry": "A″ (∥ b)", "relative_intensity": 0, "raman_active": true, "kinetic_energy": "Bi 59%, Sr 32%"}, {"frequency_cm-1": 199, "symmetry": "A′ (⊥ b)", "relative_intensity": 0, "raman_active": true, "kinetic_energy": "O 91%", "motion": "turns NO₃ groups"}, {"frequency_cm-1": 214, "symmetry": "A′ (⊥ b)", "relative_intensity": 0, "raman_active": true, "kinetic_energy": "O 97%"}, {"frequency_cm-1": 265, "symmetry": "A′ (⊥ b)", "relative_intensity": 0, "raman_active": true, "kinetic_energy": "O 93%"}, {"frequency_cm-1": 277, "symmetry": "A″ (∥ b)", "relative_intensity": 0, "raman_active": true, "kinetic_energy": "O 95%"}, {"frequency_cm-1": 312, "symmetry": "A′ (⊥ b)", "relative_intensity": 100, "raman_active": true, "kinetic_energy": "O 93%", "motion": "stretches Bi–O"}, {"frequency_cm-1": 339, "symmetry": "A″ (∥ b)", "relative_intensity": 0, "raman_active": true, "kinetic_energy": "O 100%", "motion": "stretches Bi–O"}, {"frequency_cm-1": 383, "symmetry": "A′ (⊥ b)", "relative_intensity": 46, "raman_active": true, "kinetic_energy": "O 89%", "motion": "stretches Bi–O"}, {"frequency_cm-1": 408, "symmetry": "A″ (∥ b)", "relative_intensity": 19, "raman_active": true, "kinetic_energy": "O 94%"}, {"frequency_cm-1": 409, "symmetry": "A′ (⊥ b)", "relative_intensity": 2, "raman_active": true, "kinetic_energy": "O 99%", "motion": "stretches Bi–O"}, {"frequency_cm-1": 449, "symmetry": "A″ (∥ b)", "relative_intensity": 0, "raman_active": true, "kinetic_energy": "O 99%", "motion": "stretches Bi–O"}, {"frequency_cm-1": 489, "symmetry": "A″ (∥ b)", "relative_intensity": 0, "raman_active": true, "kinetic_energy": "O 99%", "motion": "stretches Bi–O"}, {"frequency_cm-1": 549, "symmetry": "A′ (⊥ b)", "relative_intensity": 0, "raman_active": true, "kinetic_energy": "O 99%", "motion": "stretches Bi–O"}, {"frequency_cm-1": 565, "symmetry": "A″ (∥ b)", "relative_intensity": 14, "raman_active": true, "kinetic_energy": "O 97%", "motion": "stretches Bi–O"}, {"frequency_cm-1": 709, "symmetry": "A′ (⊥ b)", "relative_intensity": 0, "raman_active": true, "kinetic_energy": "O 93%", "motion": "bends NO₃ groups"}, {"frequency_cm-1": 721, "symmetry": "A′ (⊥ b)", "relative_intensity": 0, "raman_active": true, "kinetic_energy": "O 93%", "motion": "bends NO₃ groups"}, {"frequency_cm-1": 739, "symmetry": "A″ (∥ b)", "relative_intensity": 0, "raman_active": true, "kinetic_energy": "O 93%", "motion": "bends NO₃ groups"}, {"frequency_cm-1": 740, "symmetry": "A″ (∥ b)", "relative_intensity": 0, "raman_active": true, "kinetic_energy": "O 93%", "motion": "bends NO₃ groups"}, {"frequency_cm-1": 817, "symmetry": "A′ (⊥ b)", "relative_intensity": 0, "raman_active": true, "kinetic_energy": "N 77%, O 23%", "motion": "bends NO₃ groups"}, {"frequency_cm-1": 821, "symmetry": "A′ (⊥ b)", "relative_intensity": 0, "raman_active": true, "kinetic_energy": "N 77%, O 23%", "motion": "bends NO₃ groups"}, {"frequency_cm-1": 1085, "symmetry": "A′ (⊥ b)", "relative_intensity": 0, "raman_active": true, "kinetic_energy": "O 99%", "motion": "stretches N–O symmetrically"}, {"frequency_cm-1": 1089, "symmetry": "A′ (⊥ b)", "relative_intensity": 0, "raman_active": true, "kinetic_energy": "O 100%", "motion": "stretches N–O symmetrically"}, {"frequency_cm-1": 1371, "symmetry": "A′ (⊥ b)", "relative_intensity": 36, "raman_active": true, "kinetic_energy": "N 71%, O 29%", "motion": "stretches N–O antisymmetrically"}, {"frequency_cm-1": 1391, "symmetry": "A″ (∥ b)", "relative_intensity": 16, "raman_active": true, "kinetic_energy": "N 71%, O 29%", "motion": "stretches N–O antisymmetrically"}, {"frequency_cm-1": 1392, "symmetry": "A′ (⊥ b)", "relative_intensity": 34, "raman_active": true, "kinetic_energy": "N 71%, O 29%", "motion": "stretches N–O antisymmetrically"}, {"frequency_cm-1": 1430, "symmetry": "A″ (∥ b)", "relative_intensity": 98, "raman_active": true, "kinetic_energy": "N 71%, O 29%", "motion": "stretches N–O antisymmetrically"}]}, "ground_state": {"method": "r²SCAN", "program": "dft", "energy_above_hull_meV_per_atom": 0, "magnetic_order": "none"}, "notes_on_the_results": {"notes": ["The second strongest line, at 1430 cm⁻¹, is 98% as strong as the strongest, so a small error could make them change places.", "The Born charges, as means over directions and each element's atoms, are 2.64 for Sr, 3.29 for Bi, 2.10 for N and −1.61 for O. A line's dipole needn't follow from the mean Born charges, since their principal values run from 2.31 to 4.86 for Bi, from −0.09 to 3.66 for N and from −3.18 to −0.40 for O.", "The remaining notes are on the crystal's structure and ground state.", "Learned potentials relaxed some other structures of this formula and put them higher, and DFT didn't calculate them, so one may still be lower.", "Without spin–orbit coupling, a wide gap in r²SCAN of an oxide of Bi is typically within about 10% of the measured edge of absorption."]}, "run_times": {"this_property": ["r²SCAN DFPT Γ-point phonons, permittivity and Born charges with their ground state (16 atoms, 72 k-points, further k-points of its own for the field's response): 75 s on 16 vCPUs (Intel Xeon)."]}}